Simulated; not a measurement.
{"material": "amorphous SiO₂/largely crystalline HfO₂ with an oxide layer of 50% Ba and 50% Po", "family": "dipole layers between amorphous silica and largely crystalline hafnia", "design": {"dopant": "Ba", "codopant": "Po", "share": 50}, "added_cations_1e14_per_cm2": {"Ba": 3.63, "Po": 3.63}, "method": "Learned potentials made this structure. NEP89 quenched the two films, and PET-MAD relaxed them, and then, with every mass set to 25 u, melted the middle of the stack at 5000 K, held it at 3200 K for 4.5 ps, cooled it to 1400 K in 9 ps and then to 100 K, and relaxed it. r²SCAN at 500 eV (PAW, Γ point, dipole correction) then relaxed it for up to 12 steps, towards 0.12 eV/Å. Atoms tagged 0 stayed where the potentials put them, and those tagged 2 moved as one body. The undoped stacks' and crystalline oxides' values were calculated beforehand in the DFT code, with the same PAW files. A threshold shift is the vacuum step of a blank, which is the same stack with a layer of HfO₂, less this stack's.", "check_against_measurements": "This method missed its check: for six elements, differences between mean shifts were 0.32 V off, where 0.25 was allowed and predicting no change gives 0.44. That supports a large change's direction, and not its size. The other quantities are unchecked. No measured shift was compared for Ba. No measured shift was compared for Po.", "limits": "There is no silicon channel, gate metal or fixed charge, and the layer was put at the interface by hand. The potentials have no explicit long-range electrostatics. PET-MAD's energies favour large dipoles more than r²SCAN's do, so it probably exaggerates differences between layers. The slab's free faces can set its gap. The melt's height is fixed by an assumed volume for each oxide, which the added thickness mostly repeats.", "note": "This is one small glass. Its step scatters from glass to glass by 0.6 to 1.2 V, depending on the layer, so only the mean of many is a prediction. A state's shares are as the DFT code divides it among the atoms, and another division would give other shares.", "zero_of_the_shifts": "The blank only adds HfO₂ to HfO₂, which should shift nothing, yet its vacuum step lies 0.26 ± 0.05 V from that of the stack with no layer, for an unknown cause. So the zero of these shifts is unsure by about that much, and those from the blank were mostly more negative than the measured ones.", "threshold_shift_of_all_cells_V": {"mean": -1.152, "standard_error": 0.073, "cells": 127, "mean_from_the_stack_with_no_layer": -0.888}, "r2SCAN": {"vacuum_step_hafnia_less_silica_eV": -0.447, "slab_gap_eV": 3.266, "highest_filled_state_shares": {"O": 0.95, "Si": 0.0, "Hf": 0.05, "Po": 0.0, "Ba": 0.0}, "lowest_empty_state_shares": {"O": 0.48, "Si": 0.01, "Hf": 0.03, "Po": 0.46, "Ba": 0.02}, "threshold_shift_V": -1.48, "largest_force_left_eV_per_angstrom": 0.151, "dopants": {"Ba": {"effective_coordination_number": 5.99, "oxygen_bond_angstrom": 2.719, "share_of_its_oxygens_on_Si": 0.5, "share_of_its_oxygens_on_Hf": 0.5}, "Po": {"effective_coordination_number": 4.31, "oxygen_bond_angstrom": 2.148, "share_of_its_oxygens_on_Si": 0.25, "share_of_its_oxygens_on_Hf": 0.62}}, "Si_O_Si_bridges": 43, "oxygens_on_one_Si": 10, "O_O_bonds": 0}, "structure_from_the_learned_potentials": {"cell_angstrom": [10.5, 10.5, 29.0], "elements": "O O O O Si O O Si Si Si O O Si O O O O Si Si O O O O O Si Si O Si O O O O O Si Si Si O Si Si Si Si O O O O O O Si O O O O O O O O O O Si Si Si O O Si O O Si O O O Si O O O O O Hf O O Hf O O O O Hf O O O O O O O Hf O Hf O Hf O O Hf O O Hf Hf Hf Hf O Hf Hf O O Hf O O Hf O O O O O O Hf Hf O Hf O O O O O Hf Hf Hf O O Hf O Hf O O Hf O O O Po Po O O O Ba O O O Ba Po Ba O Po O O O Ba O O", "tags": "10110100000110001001000101100101011111111000110110010101111011101001000121111222212212211111221112221112111221121212212121112112121222221221122211111111111111111111", "positions_angstrom": [[2.293, 6.277, 10.282], [8.428, 9.501, 7.148], [0.348, 3.395, 12.099], [6.141, 7.329, 19.195], [6.46, 1.243, 5.672], [1.296, 5.061, 13.684], [7.334, 5.438, 5.389], [0.918, 10.482, 6.186], [5.293, 10.36, 7.916], [8.407, 6.592, 5.847], [3.147, 2.494, 5.755], [6.028, 4.107, 12.485], [6.653, 7.358, 10.726], [2.041, 4.934, 5.725], [6.105, 4.55, 7.638], [6.341, 0.931, 7.264], [5.18, 0.043, 9.505], [0.314, 2.493, 7.999], [7.405, 8.448, 7.844], [3.107, 8.14, 8.796], [0.814, 1.424, 6.908], [8.409, 8.034, 5.017], [5.873, 8.886, 7.455], [4.578, 5.654, 9.23], [0.693, 5.272, 6.593], [6.056, 0.621, 10.757], [5.208, 1.637, 11.711], [3.574, 0.929, 5.8], [9.287, 2.164, 8.392], [5.245, 3.239, 9.92], [3.861, 0.274, 7.276], [3.391, 9.627, 12.066], [2.281, 0.068, 5.288], [1.666, 8.964, 8.808], [0.513, 9.381, 13.938], [10.311, 4.539, 13.166], [8.465, 3.651, 10.448], [0.904, 6.423, 9.407], [8.654, 2.176, 9.877], [8.779, 5.208, 10.684], [2.106, 10.281, 11.5], [7.872, 6.982, 7.339], [10.147, 10.115, 5.237], [5.003, 0.852, 5.002], [7.349, 1.293, 9.977], [0.515, 8.008, 9.512], [0.218, 3.897, 7.258], [5.005, 3.262, 11.577], [1.105, 2.68, 9.438], [9.927, 5.966, 5.822], [1.153, 6.205, 7.82], [6.648, 10.085, 11.774], [7.592, 0.254, 5.011], [0.792, 9.717, 12.345], [3.555, 4.084, 7.766], [9.81, 1.453, 10.821], [5.007, 7.534, 10.654], [3.662, 4.317, 20.338], [0.729, 2.28, 10.985], [6.264, 4.364, 6.007], [3.76, 6.913, 9.749], [1.774, 10.17, 9.878], [10.104, 5.574, 9.805], [4.898, 4.13, 8.679], [1.901, 1.413, 11.673], [6.743, 2.852, 5.557], [3.355, 4.049, 6.14], [3.485, 3.697, 11.895], [0.94, 9.397, 7.39], [4.732, 4.597, 5.451], [8.635, 9.6, 5.539], [7.346, 8.356, 9.49], [4.739, 9.55, 22.183], [8.768, 0.959, 20.405], [3.339, 0.701, 20.333], [3.697, 4.831, 14.545], [9.934, 0.735, 18.792], [7.508, 0.803, 23.942], [2.21, 9.548, 21.977], [0.968, 2.55, 23.565], [7.507, 7.806, 23.954], [0.328, 9.435, 19.397], [7.507, 4.299, 23.949], [5.064, 4.304, 23.991], [4.88, 4.462, 18.061], [5.064, 7.798, 23.994], [4.743, 2.552, 22.178], [6.39, 4.313, 19.298], [8.388, 9.736, 18.268], [8.684, 4.316, 20.423], [9.167, 8.131, 16.46], [1.423, 1.257, 18.602], [6.213, 2.55, 23.571], [9.986, 9.549, 22.186], [5.501, 1.179, 17.147], [5.362, 5.709, 16.505], [7.658, 2.629, 19.803], [5.066, 0.802, 23.994], [7.459, 6.059, 21.994], [6.211, 9.55, 23.575], [3.595, 6.04, 18.329], [3.14, 7.819, 20.324], [8.7, 10.009, 16.075], [0.962, 6.05, 23.567], [2.633, 2.612, 19.743], [2.298, 9.535, 19.738], [2.282, 6.736, 16.184], [3.624, 7.8, 22.462], [6.207, 6.051, 23.575], [8.655, 7.732, 20.256], [4.618, 2.493, 14.364], [8.872, 7.802, 22.476], [6.94, 0.431, 15.918], [7.457, 9.552, 21.99], [7.587, 5.964, 19.816], [4.742, 6.052, 22.175], [10.32, 4.304, 23.996], [8.978, 2.461, 18.319], [2.261, 7.803, 23.941], [5.897, 3.16, 16.645], [9.988, 6.054, 22.182], [2.243, 5.886, 19.825], [3.973, 7.706, 17.115], [6.303, 1.286, 19.006], [3.628, 4.301, 22.459], [1.552, 10.175, 14.857], [4.271, 8.027, 15.173], [2.214, 2.553, 21.977], [7.278, 7.62, 12.168], [2.261, 4.297, 23.934], [1.958, 0.733, 16.538], [3.629, 0.8, 22.46], [8.875, 4.302, 22.474], [10.321, 0.802, 23.994], [9.99, 2.554, 22.182], [0.966, 9.548, 23.566], [0.822, 6.77, 18.776], [8.878, 0.802, 22.471], [2.261, 0.798, 23.93], [1.331, 4.085, 19.34], [9.694, 7.814, 18.461], [2.211, 6.057, 21.981], [10.318, 7.798, 23.998], [7.463, 2.556, 21.988], [2.611, 6.877, 14.255], [5.71, 4.216, 14.792], [3.888, 0.585, 16.218], [10.248, 0.47, 16.759], [2.711, 9.164, 17.794], [0.018, 4.341, 17.099], [9.418, 9.736, 14.164], [3.897, 2.69, 18.182], [9.426, 4.353, 14.472], [8.989, 9.445, 11.249], [2.669, 3.146, 13.819], [5.078, 10.188, 13.816], [0.621, 7.764, 14.072], [6.61, 9.342, 19.437], [5.409, 9.466, 17.778], [9.355, 5.511, 12.201], [7.412, 5.951, 10.277], [8.297, 6.786, 14.359], [8.687, 6.082, 18.191], [1.788, 2.548, 15.836]]}, "structure_after_r2SCAN": {"cell_angstrom": [10.5, 10.5, 29.0], "elements": "O O O O Si O O Si Si Si O O Si O O O O Si Si O O O O O Si Si O Si O O O O O Si Si Si O Si Si Si Si O O O O O O Si O O O O O O O O O O Si Si Si O O Si O O Si O O O Si O O O O O Hf O O Hf O O O O Hf O O O O O O O Hf O Hf O Hf O O Hf O O Hf Hf Hf Hf O Hf Hf O O Hf O O Hf O O O O O O Hf Hf O Hf O O O O O Hf Hf Hf O O Hf O Hf O O Hf O O O Po Po O O O Ba O O O Ba Po Ba O Po O O O Ba O O", "tags": "10110100000110001001000101100101011111111000110110010101111011101001000121111222212212211111221112221112111221121212212121112112121222221221122211111111111111111111", "positions_angstrom": [[2.337, 6.277, 10.28], [8.428, 9.501, 7.148], [0.4, 3.326, 12.062], [6.48, 6.664, 19.15], [6.46, 1.243, 5.672], [1.302, 4.702, 13.947], [7.334, 5.438, 5.389], [0.918, 10.482, 6.186], [5.293, 10.36, 7.916], [8.407, 6.592, 5.847], [3.147, 2.494, 5.755], [6.003, 4.015, 12.446], [6.667, 7.336, 10.752], [2.041, 4.934, 5.725], [6.105, 4.55, 7.638], [6.341, 0.931, 7.264], [5.224, -0.003, 9.5], [0.314, 2.493, 7.999], [7.405, 8.448, 7.844], [3.146, 8.101, 8.735], [0.814, 1.424, 6.908], [8.409, 8.034, 5.017], [5.873, 8.886, 7.455], [4.61, 5.65, 9.227], [0.693, 5.272, 6.593], [6.113, 0.599, 10.731], [5.234, 1.58, 11.655], [3.574, 0.929, 5.8], [9.287, 2.164, 8.392], [5.18, 3.206, 9.896], [3.861, 0.274, 7.276], [3.597, 9.644, 11.787], [2.281, 0.068, 5.288], [1.721, 8.949, 8.75], [0.926, 8.994, 13.684], [10.344, 4.354, 13.224], [8.547, 3.632, 10.486], [0.944, 6.43, 9.416], [8.676, 2.157, 9.882], [8.856, 5.181, 10.769], [2.253, 10.239, 11.316], [7.872, 6.982, 7.339], [10.147, 10.115, 5.237], [5.003, 0.852, 5.002], [7.326, 1.355, 9.919], [0.584, 8.021, 9.505], [0.218, 3.897, 7.258], [4.953, 3.182, 11.543], [1.12, 2.659, 9.424], [9.927, 5.966, 5.822], [1.153, 6.205, 7.82], [6.811, 10.11, 11.728], [7.592, 0.254, 5.011], [1.015, 9.511, 12.122], [3.555, 4.084, 7.766], [9.828, 1.375, 10.792], [5.026, 7.504, 10.654], [4.009, 3.687, 20.112], [0.748, 2.213, 10.954], [6.264, 4.364, 6.007], [3.788, 6.911, 9.73], [1.888, 10.22, 9.713], [10.159, 5.603, 9.885], [4.898, 4.13, 8.679], [1.918, 1.326, 11.615], [6.743, 2.852, 5.557], [3.355, 4.049, 6.14], [3.458, 3.563, 11.99], [0.94, 9.397, 7.39], [4.732, 4.597, 5.451], [8.635, 9.6, 5.539], [7.358, 8.321, 9.499], [5.092, 8.894, 21.962], [9.078, 0.295, 20.2], [3.665, 0.064, 20.125], [3.888, 4.113, 14.759], [10.217, 0.057, 18.592], [7.861, 0.148, 23.721], [2.563, 8.892, 21.755], [1.321, 1.894, 23.344], [7.861, 7.15, 23.733], [0.596, 8.786, 19.256], [7.861, 3.643, 23.728], [5.418, 3.648, 23.77], [5.236, 3.726, 17.771], [5.418, 7.142, 23.772], [5.097, 1.896, 21.956], [6.715, 3.638, 19.036], [8.673, 9.048, 18.077], [9.022, 3.636, 20.19], [9.41, 7.435, 16.211], [1.672, 0.644, 18.499], [6.566, 1.895, 23.35], [10.34, 8.894, 21.964], [5.799, 0.332, 17.074], [6.022, 4.771, 16.136], [7.959, 1.958, 19.597], [5.419, 0.147, 23.772], [7.812, 5.403, 21.772], [6.565, 8.894, 23.353], [4.019, 5.39, 18.005], [3.492, 7.214, 20.015], [9.011, 9.31, 15.872], [1.316, 5.395, 23.346], [2.939, 1.99, 19.555], [2.555, 8.943, 19.598], [2.415, 6.368, 16.074], [3.978, 7.144, 22.241], [6.561, 5.395, 23.353], [9.007, 7.062, 20.047], [4.569, 1.74, 14.17], [9.225, 7.146, 22.255], [7.165, -0.434, 15.762], [7.811, 8.896, 21.768], [7.919, 5.286, 19.621], [5.095, 5.397, 21.953], [10.673, 3.648, 23.775], [9.229, 1.756, 18.076], [2.614, 7.148, 23.719], [6.199, 2.245, 16.48], [10.341, 5.398, 21.96], [2.643, 5.252, 19.566], [4.11, 7.251, 17.052], [6.61, 0.552, 18.933], [3.981, 3.646, 22.238], [1.945, 9.84, 14.587], [4.684, 7.335, 15.163], [2.568, 1.897, 21.755], [7.155, 7.59, 12.256], [2.614, 3.642, 23.712], [2.255, 0.12, 16.425], [3.983, 0.145, 22.239], [9.229, 3.647, 22.253], [10.674, 0.146, 23.773], [10.344, 1.898, 21.961], [1.32, 8.892, 23.345], [1.174, 6.152, 18.576], [9.231, 0.146, 22.25], [2.614, 0.143, 23.709], [1.688, 3.49, 19.102], [10.021, 7.168, 18.253], [2.565, 5.401, 21.76], [10.672, 7.143, 23.777], [7.816, 1.9, 21.766], [2.904, 6.223, 14.194], [5.953, 3.255, 14.629], [4.178, -0.107, 16.096], [10.603, -0.298, 16.593], [2.83, 8.702, 17.594], [0.194, 3.743, 16.944], [9.825, 9.226, 14.009], [4.207, 2.001, 18.011], [9.349, 3.971, 14.407], [9.092, 9.285, 11.32], [2.736, 2.634, 13.864], [5.196, 9.559, 13.661], [1.254, 7.419, 13.677], [6.96, 8.656, 19.368], [5.578, 8.753, 17.802], [9.42, 5.425, 12.305], [7.498, 5.947, 10.37], [7.774, 6.201, 14.476], [8.985, 5.462, 17.98], [2.019, 1.998, 15.824]]}, "run_times": ["melt and quench of 2 cells with the learned potential PET-MAD, 64 runs (164 atoms): 2,503 to 6,316 s each on 4 vCPUs (AMD EPYC, Intel Xeon).", "r²SCAN relaxation, 127 runs (164 atoms): 469 to 2,619 s each on 16 vCPUs (AMD EPYC, Intel Xeon).", "HSE06 single point, 4 runs (164 atoms): 750 to 1,124 s each on 16 vCPUs (AMD EPYC, Intel Xeon)."]}